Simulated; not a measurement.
{"formula": "Ag2NpO2(PO4)2", "space_group": "C2/m", "property": "magnetic ordering temperature, exchange couplings and magnons", "method": {"name": "r²SCAN fit to collinear orders' energies, with a classical Monte Carlo", "program": "The DFT code and UppASD 6.0.2", "known_error": "Our tests had too few crystals with such spins to give its error."}, "notes": ["These values belong to the calculated collinear order, which may well not be the real one, and another order would have others.", "The couplings are from the energies of collinear orders, with the relaxed crystal held. 21 runs were made, in cells of up to 30 atoms. The k-meshes have 45 to 90 points.", "The Curie–Weiss temperature is much rougher than an ordering temperature, and can have the wrong sign where couplings compete.", "With the same couplings, quantum spins S would have mean-field and Curie–Weiss temperatures (S + 1)/S times as large as these classical ones.", "The remaining notes are on the crystal's structure and ground state.", "A partly filled 5f shell has several states in r²SCAN, and a calculation can end in one that is up to 0.1 eV per atom above the lowest, with another gap and another ranking of the magnetic orders.", "The ground state's moments on neptunium are the spins alone, without the orbital moments that spin–orbit coupling brings. The real moments on neptunium, and their order, may be quite different, or they may vanish.", "r²SCAN puts the filled 5f levels of neptunium too high and the empty ones too low, so the real gap may be much wider than r²SCAN's, as it was by 1.5 to 2 eV in our tests of three dioxides.", "With spin–orbit coupling a gap in r²SCAN is usually too narrow, so it needn't be nearer the real one than the gap without.", "r²SCAN can choose the wrong magnetic order, or give one to a crystal that really has none."], "caution": "The crystal's structure or ground state is in some doubt; see the notes after the results.", "values": {"curie_temperature_K": null}, "structure": {"cell": {"a": 14.153, "b": 6.015, "c": 5.067, "beta": 100.51}, "sites": [["Ag", "4e", 0.25, 0.25, 0], ["Np", "2c", 0, 0, 0.5], ["P", "4i", 0.3598, 0, 0.5681], ["O", "4i", 0.08, 0, 0.8115], ["O", "4i", 0.2687, 0, 0.7035], ["O", "4i", 0.3238, 0, 0.2576], ["O", "8j", 0.0844, 0.2871, 0.3552]], "relaxed_in": "r²SCAN", "starting_structure": "a guess, made by putting other elements into another crystal's structure, and relaxing or resizing it with learned potentials"}, "ground_state": {"method": "r²SCAN", "program": "dft", "energy_above_hull_meV_per_atom": 0, "magnetic_order": "ferrimagnetic", "kind_of_order_is_decided_in_this_method": false}, "notes_on_the_results": {"notes": ["Because of the f moments of Np, none of the figures below is given as a value.", "They are fitted to E = −Σ J e·e over pairs of unit vectors, so a positive J favours parallel spins. There are 11 couplings, out to 7.1 Å, which take in those of longer bonds. Of the couplings, 6 are too small to tell from none, and taken as none. The fit misses the energies by 0.13 meV per spin, where those energies span 8.2 meV per spin. With only 7 of the couplings it misses by 0.19, so the others may be standing in for something else, and the results are rough. The spins are Ag 1.0 and Np 1.0 μB, by the orders' net moments. Divalent silver is like divalent copper, for which KCuF₃ came out over four times too warm, and it has hardly been tested here. Spin–orbit coupling is left out, and the functional describes the f moments of Np badly, so what follows may be far from the truth.", "The chief couplings in meV, each with the first atom's number of such neighbours and how their spins lie: Ag–Ag +4.98 (2 at 3.01 Å, parallel), +0.41 (2 at 5.07 Å, parallel), +0.47 (4 at 5.89 Å, parallel), −0.41 (2 at 6.02 Å, parallel); Ag–Np −0.20 (2 at 4.23 Å, opposed).", "All of one atom's couplings add up to: Ag +12.3, Np +0.81 meV. In such a sum each counts as positive where it favours this order. In the model, parallel spins lie 0.54 meV per spin above this order, with the structure held.", "In the model this order is stable against every small turn, so no spiral, canting or other order lies lower.", "In a classical Monte Carlo (UppASD) it orders at 19 K, against 46 K in mean field. Near its ordering temperature its more weakly coupled spins have lost most of their order, which loosens the ties among the rest. So that temperature is from a second Monte Carlo, on a larger sample that is shaped for the stiffness left there. It is only an estimate, and may be the temperature at which the order spreads across one of that sample's layers. The Curie–Weiss temperature is +28 K for these classical spins. In a ferrimagnet the Curie–Weiss temperature describes only the susceptibility far above the transition, and says little about the transition itself.", "Magnons, by UppASD's linear spin-wave theory without anisotropy: their band is 48 meV wide, and the stiffness D of ħω = Dq² is 74 meV Å², the geometric mean of three principal values that run from 19 to 150. That is an exchange stiffness A of 0.14 pJ/m.", "The remaining notes are on the crystal's structure and ground state.", "The crystal's relaxation moved far from the starting structure.", "The magnetic order is undecided, since the lowest states are too close to rank with confidence.", "The gap depends on the order: in r²SCAN and on the same k-points, another state, with opposed spins and no net moment, has a gap that is 0.09 eV wider."]}, "run_times": {"this_property": ["r²SCAN single point, 21 runs (spin-polarised): from 23 s (15 atoms, 90 k-points) to 3.9 min (30 atoms, 48 k-points) on 16 vCPUs (Intel Xeon), summing to 30 min.", "UppASD, classical Heisenberg Monte Carlo temperature scan with the model's ground state and spin waves (3 spins and 14 couplings per cell, supercells of some thousands of spins): 17 s on 16 vCPUs (AMD EPYC).", "UppASD, classical Heisenberg Monte Carlo temperature scan on a larger sample (a supercell of some tens of thousands of spins): 1.7 min on 16 vCPUs (AMD EPYC).", "Together these used 8.6 vCPU-hours."]}}